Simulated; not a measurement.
{"formula": "ScRuCuAl", "space_group": "Pmmm", "property": "Mössbauer parameters", "of": {"nucleus": "99Ru"}, "method": {"name": "r²SCAN", "program": "dft", "known_error": "In our tests its isomer shifts missed 11 measured ones by 0.06 mm/s on average, of a range of 1.9."}, "notes": ["The parameters are for atoms at rest. Velocities are for the γ ray of 89.4 keV. The coupling is eQVzz, for the excited level's tabulated quadrupole moment Q of +231 mb (Stone, IAEA, INDC(NDS)-0833, 2021).", "The isomer shift is against Ru metal, from the density at the nucleus by a straight line that is fitted to the measured shifts of 11 sites. Four of those are complex ions, which we calculated in salts of our own choice. We haven't compared this nucleus's calculated couplings with measured ones."], "structure": {"cell": {"a": 3.202, "b": 4.217, "c": 4.361}, "sites": [["Sc", "1a", 0, 0, 0], ["Ru", "1f", 0.5, 0.5, 0], ["Cu", "1d", 0.5, 0, 0.5], ["Al", "1g", 0, 0.5, 0.5]], "relaxed_in": "r²SCAN", "starting_structure": "a calculated one from the Alexandria database"}, "values": {"sites": {"Ru": {"isomer_shift_mm_per_s": -0.23, "quadrupole_coupling_mm_per_s": 1.06, "Vzz_1e21_V_per_m2": 13.7, "asymmetry": 0.04, "Vzz_axis": "along b"}}}, "ground_state": {"method": "r²SCAN", "program": "dft", "energy_above_hull_meV_per_atom": 60, "magnetic_order": "none"}, "notes_on_the_results": {"notes": ["By Löwdin's projections, Ru's d orbitals hold 7.63 electrons, and dxy + dx²−y² − (dxz + dyz)/2 − dz² is −0.06, with z along the axis of Vzz. These counts move charge from anions to cations, so they compare only between sites with like neighbours, and to about 0.03 electron. A positive imbalance makes Vzz more positive, but uneven p orbitals, which aren't counted, often outweigh it."]}, "run_times": {"this_property": ["r²SCAN single point with electric field gradients, 2 runs (4 atoms): 12 s (6,552 k-points) and 31 s (17,100 k-points) on 16 vCPUs (Intel Xeon).", "r²SCAN single point (4 atoms, 3,600 k-points): 52 s on 4 vCPUs (Intel Xeon).", "Together these used 15 vCPU-minutes."]}}